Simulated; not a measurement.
{"formula": "TlI", "space_group": "Fm-3m", "property": "relaxed structure and formation energy", "method": {"name": "r²SCAN+rVV10", "program": "our DFT code", "known_error": "On compounds with a large volume per atom in our tests, it missed measured formation enthalpies by 0.06 eV per atom and volumes by 1.7% on average. Its competing phases and elements may have used any of our builds. Put on one zero, their energies agreed within 0.13 meV per atom in nine of ten, but about one magnetic run in fifty ended in another state."}, "notes": ["A learned potential took the relaxation's first steps, and DFT finished it. No distortion of lower symmetry was looked for, except any that an order of spins or orbitals brings, so the crystal may be unstable against one.", "The values with spin–orbit coupling rest on a further run, with no atom moved. All the others leave it out. In our tests on six compounds, our DFT code and VASP differed by 0.01 eV per atom on average in the coupling's effect on the formation energy.", "The hull is built from a list of measured and predicted phases of these elements, in the same method. Most of those were relaxed by a learned potential and then loosely by DFT, which in a few left the potential's cell as it was.", "Without spin–orbit coupling, which lowers free atoms of Tl, Pb, Bi and Po, the cohesive energy is too high.", "The formation energy is relative to hcp Tl and solid I₂.", "A real form can lie above another if it is made at high pressure or temperature. DFT can also misrank two forms, as r²SCAN puts rutile above anatase, and hcp Co above bcc.", "Without spin–orbit coupling, the gap in r²SCAN+rVV10 of a halide of Tl or Pb is typically about 10% too narrow.", "With spin–orbit coupling a gap in r²SCAN+rVV10 is usually too narrow, so it needn't be nearer the real one than the gap without."], "structure": {"cell": {"a": 6.953}, "sites": [["Tl", "4a", 0, 0, 0], ["I", "4b", 0.5, 0.5, 0.5]], "relaxed_in": "r²SCAN+rVV10", "before_relaxation": {"source": "a calculated one from the Materials Project", "space_group": "Fm-3m", "cell": {"a": 7.042}, "sites": [["Tl", "4a", 0, 0, 0], ["I", "4b", 0.5, 0.5, 0.5]]}}, "values": {"formation_energy_eV_per_atom": -0.704, "energy_above_hull_meV_per_atom": 20, "cohesive_energy_eV_per_atom": 2.61, "band_gap_eV": 2.26, "gap_is_direct": true, "least_direct_gap_eV": 2.26, "density_g_per_cm3": 6.55, "volume_Å3_per_atom": 42.02, "magnetic_order": "none", "formation_energy_with_spin_orbit_eV_per_atom": -0.619, "band_gap_with_spin_orbit_eV": 1.9, "least_direct_gap_with_spin_orbit_eV": 1.9, "dimensions_of_bonding": 3, "is_polar": false, "nearest_neighbours_Å": {"Tl–I": 3.48}, "neighbours": {"Tl": "6 I at 3.48 Å [TlI₆ octahedron]", "I": "6 Tl at 3.48 Å"}, "lowest_mixture_of_other_formulas": [{"formula": "Tl5I6", "space_group": "C2/m", "share_of_atoms": 0.917, "formation_energy_eV_per_atom": -0.602, "structure_is_from": "Alexandria"}, {"formula": "Tl", "share_of_atoms": 0.083}], "energy_above_that_mixture_meV_per_atom": -152}, "measured": ["Measured on TlI (Cmcm): band gap 2.79 eV.", "Measured on TlI (Cmcm): band gap 2.8 eV.", "Measured on TlI (Cmcm): cohesive energy 2.1 eV per atom.", "Measured on TlI (Cmcm): density 7.056 g/cm³.", "Measured on TlI (Cmcm): density 7.09 g/cm³ (specific gravity).", "Measured on TlI (phase not stated): density 7.1 g/cm³ (one of two forms listed, form not named).", "Measured on TlI (Cmcm): formation enthalpy -31.1 kcal/mol (298 K).", "Measured on TlI (Cmcm): formation enthalpy -124.3 kJ/mol (298 K).", "Measured on TlI (Cmcm): formation enthalpy -29.56 kcal/mol (298 K).", "Measured on TlI (Pm-3m): volume 36.99 Å³/atom (diffraction)."], "notes_on_the_results": {"notes": ["Through its 6 I, Tl shares edges with 12 Tl, and corners with 6 Tl (Tl–I–Tl 180°).", "The crystal lies 20 meV per atom above another structure of this formula, a measured one (COD 9008981) in space group Cmcm. That structure has a formation energy of −0.724 eV per atom and 38.2 Å³ per atom, and is listed with 4 atoms in its primitive cell. On its own mesh of k-points, that structure's gap is 2.4 eV in r²SCAN+rVV10.", "The relaxed crystal is itself among the listed phases, one from the Materials Project, and the Materials Project or the COD lists a sample in its space group.", "No moments survive from a start with parallel spins.", "The band gap is direct, at L."]}, "run_times": {"relaxation_and_ground_state": ["Our DFT code, r²SCAN+rVV10 single point, 2 runs (2 atoms): 5 s (5×5×5 k-mesh, spin-polarised) and 7 s (4×4×4 k-mesh) on 4 vCPUs (AMD EPYC).", "Our DFT code, r²SCAN+rVV10 relaxation, 2 runs (2 atoms): 5 s (5×5×5 k-mesh, 5 steps) and 7 s (432 k-points, 4 steps) on 4 vCPUs (AMD EPYC).", "Our DFT code, r²SCAN+rVV10 single point with band energies, 2 runs (2 atoms, 5×5×5 k-mesh): 6 s (bands at 12 k-points) and 9 s (bands at 48 k-points) on 4 vCPUs (AMD EPYC).", "Our DFT code, r²SCAN+rVV10+SOC single point with band energies, 2 runs (2 atoms, 4×4×4 k-mesh): 6 s (with a search for the band edges over many further k-points) and 10 s (bands at 6 k-points) on 4 vCPUs (AMD EPYC).", "Together these used 3.7 vCPU-minutes."]}}